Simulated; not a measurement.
{"formula": "Mg2SnSiAs4", "space_group": "I-4", "property": "Seebeck coefficient against doping and temperature", "of": {"carriers": "holes"}, "method": {"name": "Boltzmann equation at a constant relaxation time, on r²SCAN's bands with spin–orbit coupling and without rVV10", "program": "The DFT code and BoltzTraP2 26.3.1"}, "notes": ["BoltzTraP2 interpolated the bands from 339 k-points that symmetry leaves distinct, and misses further points near the edges by about 1 meV.", "Each mass is that of one parabolic band with as many holes and the same conductivity or Seebeck coefficient.", "The values without an axis are for grains of all orientations side by side.", "While one sign of carrier conducts, the coefficient depends on how the relaxation time changes with energy, and not on its length. The second set of values has scattering in proportion to the density of states, which in doped crystals missed measurements by more, nearly always falling short, and sometimes had the wrong sign.", "Doping only moves the Fermi level in the static crystal's bands, which is crude at 10²¹ per cm³. Phonon drag and polarons are left out, and whether the crystal can be so doped or so heated isn't calculated.", "The remaining notes are on the crystal's structure and ground state.", "The gap in r²SCAN+rVV10 is typically 20 to 30% too narrow, by our tests."], "caution": "Some of these results are doubtful; see the notes after them.", "values": {"net_doping_per_cm3": [1e+18, 1e+19, 1e+20, 1e+21], "seebeck_coefficient_microvolt_per_K": {"300 K": [502, 314, 161, 59], "600 K": [643, 446, 259, 113], "900 K": [714, 517, 323, 152]}, "seebeck_coefficient_with_scattering_by_density_of_states_microvolt_per_K": {"300 K": [361, 182, 78, 14], "600 K": [516, 322, 154, 35], "900 K": [601, 404, 217, 68]}, "seebeck_coefficient_by_axis_microvolt_per_K": {"a": {"300 K": [516, 326, 163, 58], "600 K": [644, 447, 258, 110], "900 K": [713, 515, 321, 149]}, "c": {"300 K": [480, 296, 159, 60], "600 K": [640, 444, 261, 117], "900 K": [718, 520, 327, 157]}}, "conductivity_over_relaxation_time_1e18_per_ohm_m_s": {"300 K": [0.042, 0.41, 3.9, 33], "600 K": [0.036, 0.36, 3.5, 30], "900 K": [0.031, 0.31, 3.0, 26]}, "conductivity_over_relaxation_time_by_axis_1e18_per_ohm_m_s": {"a": {"300 K": [0.038, 0.38, 3.7, 31], "600 K": [0.035, 0.34, 3.4, 28], "900 K": [0.029, 0.29, 2.8, 24]}, "c": {"300 K": [0.051, 0.48, 4.1, 36], "600 K": [0.04, 0.4, 3.8, 33], "900 K": [0.034, 0.34, 3.3, 29]}}, "undoped_seebeck_coefficient_microvolt_per_K": {"900 K": -307}, "undoped_seebeck_coefficient_with_scattering_by_density_of_states_microvolt_per_K": {"900 K": -702}, "undoped_seebeck_coefficient_by_axis_microvolt_per_K": {"a": {"900 K": -356}, "c": {"900 K": -206}}, "undoped_conductivity_over_relaxation_time_1e18_per_ohm_m_s": {"900 K": 0.00047}, "undoped_conductivity_over_relaxation_time_by_axis_1e18_per_ohm_m_s": {"a": {"900 K": 0.00048}, "c": {"900 K": 0.00046}}, "undoped_carriers_of_each_sign_per_cm3": {"900 K": 5400000000000000.0}, "fermi_level_below_the_valence_band_top_eV": {"300 K": [-0.07, -0.01, 0.07, 0.24], "600 K": [-0.22, -0.1, 0.03, 0.21], "900 K": [-0.41, -0.23, -0.05, 0.17]}, "conductivity_mass_in_electron_masses": {"300 K": [0.67, 0.68, 0.73, 0.86], "600 K": [0.77, 0.78, 0.8, 0.95], "900 K": [0.92, 0.92, 0.94, 1.1]}, "seebeck_mass_in_electron_masses": {"300 K": [1.1, 1.1, 1.5, 2.0], "600 K": [1.6, 1.6, 1.7, 2.1], "900 K": [1.8, 1.9, 1.9, 2.1]}, "highest_power_factor_over_relaxation_time_1e10_W_per_m_K2_s": {"300 K": 12, "600 K": 38, "900 K": 59}, "doping_at_that_power_factor_per_cm3": {"300 K": 4e+20, "600 K": 9e+20, "900 K": 1e+21}, "seebeck_coefficient_at_that_power_factor_microvolt_per_K": {"300 K": 96, "600 K": 120, "900 K": 155}, "with_a_coefficient_of_at_least_100_microvolt_per_K": {"highest_power_factor_over_relaxation_time_1e10_W_per_m_K2_s": {"300 K": 12}, "doping_at_that_power_factor_per_cm3": {"300 K": 3e+20}, "seebeck_coefficient_at_that_power_factor_microvolt_per_K": {"300 K": 101}}, "gap_of_these_bands_eV": 1.55}, "structure": {"cell": {"a": 5.979, "c": 11.294}, "sites": [["Mg", "2a", 0, 0, 0], ["Mg", "2c", 0, 0.5, 0.25], ["Sn", "2b", 0, 0, 0.5], ["Si", "2d", 0, 0.5, 0.75], ["As", "8g", 0.2297, 0.268, 0.8665]], "relaxed_in": "r²SCAN+rVV10", "starting_structure": "a calculated one from the Open Quantum Materials Database"}, "ground_state": {"method": "r²SCAN+rVV10", "program": "dft", "energy_above_hull_meV_per_atom": 3, "magnetic_order": "none"}, "notes_on_the_results": {"notes": ["The bands have a gap of 1.55 eV, against a gap of 1.61 eV without spin–orbit coupling.", "Within 0.3 eV of their top, the valence bands have maxima at Γ (one valley) and at Γ (one valley, 0.07 eV lower).", "The undoped values hang on the gap, and the coefficient above all on the assumption that electrons and holes have the same relaxation time. At 900 K they hold only for a perfect crystal, since a real one's defects can outnumber so few carriers. At 900 K the coefficient can be tens of μV/K off, since the sums count no state over 18 kT from the Fermi level. At 300 and 600 K the gap is too wide for the sums to give them.", "The highest power factor is sought among the dopings of 10¹⁷ to 10²¹ per cm³ that give the coefficient the carriers' own sign, and leave the Fermi level within 0.5 eV of the gap. At 300 K its coefficient is under 100 μV/K in size, so the carriers' own conduction of heat would leave a poor thermoelectric."], "on_the_method": {"known_error": "In our only tests with gaps over 1 eV in r²SCAN, on three oxides and TiCoSb, whose gaps reach 2.2 eV, it fell short of all 14 measured coefficients, typically by a third."}}, "run_times": {"this_property": ["r²SCAN single point, 2 runs (8 atoms): 8 s (4×4×4 k-mesh) and 13 s (200 k-points) on 4 vCPUs (AMD EPYC).", "r²SCAN single point with band energies, 2 runs (8 atoms, 4×4×4 k-mesh): 10 s (bands at 18 k-points) and 19 s (bands at 62 k-points) on 4 vCPUs (AMD EPYC).", "r²SCAN+SOC single point with band energies, 4 runs (8 atoms, 4×4×4 k-mesh): from 12 s (bands at 15 k-points) to 42 s (bands at 151 k-points) on 16 vCPUs (AMD EPYC), summing to 1.8 min.", "BoltzTraP2, band interpolation and Boltzmann transport (8 atoms, 16 bands, 339 irreducible k-points): 24 s on 4 vCPUs (Intel Xeon).", "BoltzTraP2, band interpolation and search for valleys (8 atoms, 16 bands, 339 irreducible k-points): 23 s on 4 vCPUs (Intel Xeon).", "Together these used 36 vCPU-minutes."]}}